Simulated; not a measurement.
{"formula": "C2H8N8O6", "space_group": "P-1", "property": "electric field gradients and quadrupole couplings", "method": {"name": "r²SCAN+rVV10", "program": "dft", "known_error": "In our tests on 74 crystals, 83 quadrupole couplings of various elements lay typically 10% from the measured ones, and within 25% four times in five, though small ones can be far off."}, "notes": ["The gradients are for atoms at rest. Vzz is the tensor's principal value of largest size. A coupling is the size of eQVzz/h, for the isotope's tabulated quadrupole moment Q (Stone, IAEA, INDC(NDS)-0833, 2021). A site's number counts its element's sites in the structure's order.", "Our tests had no ²H, and no ¹⁴N in a molecule. Where water or a CH₃, NH₃ or NH₄ group turns, a measured coupling is an average, and can be far smaller."], "caution": "Some of these results are doubtful; see the notes after them.", "values": {"sites": {"C1": {"Vzz_1e21_V_per_m2": 1.21, "asymmetry": 0.98}, "C2": {"Vzz_1e21_V_per_m2": 2.18, "asymmetry": 0.22}, "H1": {"Vzz_1e21_V_per_m2": 2.45, "asymmetry": 0.31, "isotope": "2H", "quadrupole_coupling_size_MHz": 0.17, "highest_NQR_line_MHz": 0.14}, "H2": {"Vzz_1e21_V_per_m2": 1.95, "asymmetry": 0.31, "isotope": "2H", "quadrupole_coupling_size_MHz": 0.135, "highest_NQR_line_MHz": 0.112}, "H3": {"Vzz_1e21_V_per_m2": 2.64, "asymmetry": 0.09, "isotope": "2H", "quadrupole_coupling_size_MHz": 0.182, "highest_NQR_line_MHz": 0.141}, "H4": {"Vzz_1e21_V_per_m2": 1.86, "asymmetry": 0.1, "isotope": "2H", "quadrupole_coupling_size_MHz": 0.128, "highest_NQR_line_MHz": 0.1}, "H5": {"Vzz_1e21_V_per_m2": 2.82, "asymmetry": 0.12, "isotope": "2H", "quadrupole_coupling_size_MHz": 0.195, "highest_NQR_line_MHz": 0.152}, "H6": {"Vzz_1e21_V_per_m2": 2.79, "asymmetry": 0.08, "isotope": "2H", "quadrupole_coupling_size_MHz": 0.193, "highest_NQR_line_MHz": 0.148}, "H7": {"Vzz_1e21_V_per_m2": 2.77, "asymmetry": 0.06, "isotope": "2H", "quadrupole_coupling_size_MHz": 0.192, "highest_NQR_line_MHz": 0.147}, "H8": {"Vzz_1e21_V_per_m2": 2.69, "asymmetry": 0.07, "isotope": "2H", "quadrupole_coupling_size_MHz": 0.186, "highest_NQR_line_MHz": 0.143}, "O1": {"Vzz_1e21_V_per_m2": 25.9, "asymmetry": 0.72, "isotope": "17O", "quadrupole_coupling_size_MHz": 16.1, "highest_NQR_line_MHz": 4.44}, "O2": {"Vzz_1e21_V_per_m2": -21.2, "asymmetry": 0.85, "isotope": "17O", "quadrupole_coupling_size_MHz": 13.1, "highest_NQR_line_MHz": 3.55}, "O3": {"Vzz_1e21_V_per_m2": 26.0, "asymmetry": 0.67, "isotope": "17O", "quadrupole_coupling_size_MHz": 16.1, "highest_NQR_line_MHz": 4.5}, "O4": {"Vzz_1e21_V_per_m2": 21.7, "asymmetry": 0.78, "isotope": "17O", "quadrupole_coupling_size_MHz": 13.4, "highest_NQR_line_MHz": 3.68}, "O5": {"Vzz_1e21_V_per_m2": -20.2, "asymmetry": 0.99, "isotope": "17O", "quadrupole_coupling_size_MHz": 12.5, "highest_NQR_line_MHz": 3.31}, "O6": {"Vzz_1e21_V_per_m2": 22.2, "asymmetry": 0.61, "isotope": "17O", "quadrupole_coupling_size_MHz": 13.8, "highest_NQR_line_MHz": 3.88}, "N1": {"Vzz_1e21_V_per_m2": -1.87, "asymmetry": 0.87, "Vzz_axis": "at 60° to its shortest bond (to O)", "isotope": "14N", "quadrupole_coupling_size_MHz": 0.925, "highest_NQR_line_MHz": 0.895}, "N2": {"Vzz_1e21_V_per_m2": 9.47, "asymmetry": 0.53, "Vzz_axis": "at 19° to its shortest bond (to N)", "isotope": "14N", "quadrupole_coupling_size_MHz": 4.68, "highest_NQR_line_MHz": 4.13}, "N3": {"Vzz_1e21_V_per_m2": -7.31, "asymmetry": 0.8, "Vzz_axis": "at 43° to its shortest bond (to C)", "isotope": "14N", "quadrupole_coupling_size_MHz": 3.62, "highest_NQR_line_MHz": 3.43}, "N4": {"Vzz_1e21_V_per_m2": 1.7, "asymmetry": 0.95, "Vzz_axis": "at 18° to its shortest bond (to O)", "isotope": "14N", "quadrupole_coupling_size_MHz": 0.84, "highest_NQR_line_MHz": 0.83}, "N5": {"Vzz_1e21_V_per_m2": 9.12, "asymmetry": 0.24, "Vzz_axis": "towards a neighbouring O", "isotope": "14N", "quadrupole_coupling_size_MHz": 4.51, "highest_NQR_line_MHz": 3.65}, "N6": {"Vzz_1e21_V_per_m2": -8.44, "asymmetry": 0.3, "Vzz_axis": "at 62° to its shortest bond (to N)", "isotope": "14N", "quadrupole_coupling_size_MHz": 4.17, "highest_NQR_line_MHz": 3.44}, "N7": {"Vzz_1e21_V_per_m2": 8.54, "asymmetry": 0.02, "Vzz_axis": "towards a neighbouring O", "isotope": "14N", "quadrupole_coupling_size_MHz": 4.22, "highest_NQR_line_MHz": 3.19}, "N8": {"Vzz_1e21_V_per_m2": -7.62, "asymmetry": 0.74, "Vzz_axis": "at 54° to its shortest bond (to N)", "isotope": "14N", "quadrupole_coupling_size_MHz": 3.76, "highest_NQR_line_MHz": 3.52}}}, "structure": {"cell": {"a": 3.881, "b": 7.33, "c": 14.834, "alpha": 95.66, "beta": 91.93, "gamma": 100.64}, "sites": [["C", "2i", 0.0374, 0.2184, 0.2598], ["C", "2i", 0.157, 0.307, 0.1831], ["H", "2i", 0.2353, 0.8276, 0.2229], ["H", "2i", 0.2987, 0.4227, 0.6201], ["H", "2i", 0.3421, 0.1371, 0.5283], ["H", "2i", 0.3327, 0.2751, 0.4407], ["H", "2i", 0.3422, 0.673, 0.4744], ["H", "2i", 0.3732, 0.7801, 0.043], ["H", "2i", 0.3581, 0.1134, 0.868], ["H", "2i", 0.5076, 0.6513, 0.123], ["O", "2i", 0.1421, 0.7996, 0.158], ["O", "2i", 0.1964, 0.3667, 0.0365], ["O", "2i", 0.1786, 0.3788, 0.5572], ["O", "2i", 0.1976, 0.9317, 0.5908], ["O", "2i", 0.2155, 0.8572, 0.9309], ["O", "2i", 0.4075, 0.8696, 0.3248], ["N", "2i", 0.0421, 0.2703, 0.0921], ["N", "2i", 0.2298, 0.9317, 0.7441], ["N", "2i", 0.2392, 0.3156, 0.3305], ["N", "2i", 0.3336, 0.995, 0.6683], ["N", "2i", 0.396, 0.2718, 0.5104], ["N", "2i", 0.4184, 0.4523, 0.2098], ["N", "2i", 0.4397, 0.7768, 0.1106], ["N", "2i", 0.4609, 0.4541, 0.2973]], "relaxed_in": "r²SCAN+rVV10", "starting_structure": "a measured one from the Crystallography Open Database"}, "ground_state": {"method": "r²SCAN+rVV10", "program": "dft", "energy_above_hull_meV_per_atom": 555, "magnetic_order": "none"}, "notes_on_the_results": {"notes": ["By Löwdin's projections, N2's p orbital along the axis of Vzz holds 0.99 electrons, and the two across it 1.44 each on average; N5's p orbital along the axis of Vzz holds 1.00 electrons, and the two across it 1.43 each on average; N7's p orbital along the axis of Vzz holds 1.00 electrons, and the two across it 1.42 each on average. These counts move charge from anions to cations, so they compare only between sites with like neighbours, and to about 0.03 electron. In our tests such counts followed large changes of a gradient, but not always those of about 10%.", "Where the asymmetry is near 1, Vzz's sign and axis say little.", "The remaining notes are on the crystal's structure and ground state.", "In our tests on crystals of molecules, so narrow a gap in r²SCAN+rVV10 was typically 25 to 40% narrower than HSE06's, which may itself be too narrow."]}, "run_times": {"this_property": ["r²SCAN+rVV10 single point with electric field gradients (48 atoms, 112 k-points): 15 s on 16 vCPUs (AMD EPYC).", "r²SCAN+rVV10 single point (48 atoms, 112 k-points): 22 s on 16 vCPUs (AMD EPYC).", "Together these used 9.9 vCPU-minutes."]}}